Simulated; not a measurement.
{"formula": "Y2(CO3)2(C2O4)·2H2O", "space_group": "Cmcm", "property": "spin–orbit splittings at the band edges", "method": {"name": "r²SCAN with spin–orbit coupling", "program": "dft", "known_error": "In our tests on 11 semiconductors with no atom heavier than tellurium, r²SCAN's split-off energies were typically 5% under the measured ones (in Carrier and Wei, arXiv:cond-mat/0403409), while its gaps are usually too narrow, and its spin splittings have had only one test against measurement (Sakano et al., arXiv:1205.3005)."}, "notes": ["The bands, and so the gap, were made self-consistent with spin–orbit coupling, with no atom moved.", "The crystal has an inversion, which with time reversal keeps every level twofold, so no band's spins are split.", "The remaining notes are on the crystal's structure and ground state.", "The gap in r²SCAN+rVV10 is typically 20 to 30% too narrow, by our tests."], "values": {"r²SCAN_gap_without_the_coupling_eV": 4.05, "r²SCAN_gap_with_the_coupling_eV": 4.05, "valence_top_at": "Γ", "conduction_bottom_at": "Γ", "valence_spin_splitting_meV": 0, "valence_spin_splitting_coefficient_α_eV_Å": 0, "conduction_spin_splitting_meV": 0, "conduction_spin_splitting_coefficient_α_eV_Å": 0}, "structure": {"cell": {"a": 14.932, "b": 7.771, "c": 9.49}, "sites": [["Y", "8e", 0.2076, 0, 0], ["H", "16h", 0.1001, 0.3954, 0.0042], ["C", "8f", 0, 0.099, 0.0069], ["C", "8g", 0.2241, 0.8071, 0.25], ["O", "8e", 0.3638, 0, 0], ["O", "8g", 0.1784, 0.9485, 0.25], ["O", "16h", 0.075, 0.171, 0.0118], ["O", "16h", 0.2468, 0.2548, 0.6309]], "relaxed_in": "r²SCAN+rVV10", "starting_structure": "a calculated one from the Materials Project"}, "ground_state": {"method": "r²SCAN+rVV10", "program": "dft", "energy_above_hull_meV_per_atom": 4, "magnetic_order": "none"}, "notes_on_the_results": {"notes": ["Without the coupling, neither edge is a threefold level that lies clear of the other bands, so no split-off energy is given.", "The remaining notes are on the crystal's structure and ground state.", "The crystal's relaxation began in space group C222_1 with 44 atoms in the primitive cell, and ended within 0.03 Å of the higher symmetry of space group Cmcm."]}, "run_times": {"this_property": ["r²SCAN single point (44 atoms, 3×3×3 k-mesh): 20 s on 4 vCPUs (AMD EPYC).", "r²SCAN single point (44 atoms, 72 k-points): 12 s on 16 vCPUs (AMD EPYC).", "r²SCAN single point with band energies, 2 runs (44 atoms, 3×3×3 k-mesh): 9 s (bands at 10 k-points) and 14 s (bands at 49 k-points) on 16 vCPUs (AMD EPYC).", "r²SCAN+SOC single point with band energies (44 atoms, 3×3×3 k-mesh, with a search for the band edges over many further k-points): 43 s on 16 vCPUs (AMD EPYC).", "Together these used 22 vCPU-minutes."]}}